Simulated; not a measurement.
{"series": "Ni adatoms on Ge(100), with different endings", "what_changes": "the surface's ending", "about": "These values are gathered from the members' own records, and the series may have further members that aren't given here. A pair of members is compared in the methods that have both. The methods disagree on it if two put it in opposite orders, each by more than any stated margin, and it's otherwise too close to tell if one is within that margin. Signs are counted likewise. A percentage is null where the mean size is within the margin. Agreement between methods doesn't show that they're right.", "quantities": [{"quantity": "adsorption energy, in eV", "methods_and_checks": ["Plane-wave PAW in the DFT code. Sites and paths were searched on a learned potential that was corrected to each member's first method, and were converged in every semilocal one, while any hybrid's values are single points. An adsorption energy is from the clean slab and the free atom, and is negative where the atom binds. Against 26 measured adsorption energies of metal atoms, nearly all on metals, r²SCAN+rVV10's median error is 26% (0.53 eV; always guessing the measured median gives 15%), and it binds too strongly in 21. That misses our mark of 10%."], "members": [{"member": "Ge(100)-(2×1), with one H on each dimer atom", "note": "Its own record lists a doubt, and the adatom is only metastable on the surface. A rearranged structure has an adsorption energy of -3.44 eV in r²SCAN+rVV10. The search's lowest site opens no bond of the surface's caps. A separate start, with the atom inside one of the surface's bonds to H, ended with one Ge–H bond open, 1.60 eV higher in r²SCAN+rVV10. That is only a local minimum, and other such structures, which can be far lower, weren't sought.", "r²SCAN+rVV10": -3.253, "rev-vdW-DF2": -3.421, "PBEsol": -4.203, "HSE06+D3(BJ)": -2.32}, {"member": "bare Ge(100), with buckled dimers (p(2×2))", "note": "Its own record lists a doubt, and the adatom is only metastable on the surface. A rearranged structure has an adsorption energy of -4.80 eV in r²SCAN+rVV10.", "r²SCAN+rVV10": -4.013, "rev-vdW-DF2": -4.341, "PBEsol": -4.857, "HSE06+D3(BJ)": -2.67}], "agreement": {"margin": 0.02, "all methods": {"on_each_member's_sign": {"agree": 2, "disagree": 0}, "on_each_pair's_order": {"agree": 1, "disagree": 0}}, "rev-vdW-DF2 against r²SCAN+rVV10": {"on_each_member's_sign": {"agree": 2, "disagree": 0}, "on_each_pair's_order": {"agree": 1, "disagree": 0}, "mean_difference": -0.248, "mean_absolute_difference_as_percent_of_the_mean_size": 6.8, "mean_absolute_difference_in_changes_between_members_as_percent_of_their_mean_size": 21.1}, "PBEsol against r²SCAN+rVV10": {"on_each_member's_sign": {"agree": 2, "disagree": 0}, "on_each_pair's_order": {"agree": 1, "disagree": 0}, "mean_difference": -0.897, "mean_absolute_difference_as_percent_of_the_mean_size": 24.7, "mean_absolute_difference_in_changes_between_members_as_percent_of_their_mean_size": 13.9}, "HSE06+D3(BJ) against r²SCAN+rVV10": {"on_each_member's_sign": {"agree": 2, "disagree": 0}, "on_each_pair's_order": {"agree": 1, "disagree": 0}, "mean_difference": 1.14, "mean_absolute_difference_as_percent_of_the_mean_size": 31.3, "mean_absolute_difference_in_changes_between_members_as_percent_of_their_mean_size": 53.9}}}]}